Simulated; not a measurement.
{"formula": "C2H10CdCl4N2", "space_group": "P2_1/c", "property": "band gap", "method": {"name": "HSE06, without phonons or spin–orbit coupling, but for the values that name the coupling", "program": "dft", "known_error": "In our tests on ten ionic halides to which it gave 4 to 6 eV, HSE06 was 1.1 to 2.6 eV narrower than the measured band gap."}, "notes": ["Coordinates of k are in the reciprocal axes of the conventional cell."], "structure": {"cell": {"a": 8.602, "b": 7.313, "c": 7.235, "beta": 92.7}, "sites": [["N", "4e", 0.2823, 0.0192, 0.4725], ["H", "4e", 0.1923, 0.55, 0.0321], ["H", "4e", 0.2698, 0.4933, 0.8302], ["H", "4e", 0.2714, 0.1575, 0.5016], ["H", "4e", 0.4392, 0.6979, 0.0125], ["H", "4e", 0.4401, 0.535, 0.1944], ["Cd", "2a", 0, 0, 0], ["C", "4e", 0.4349, 0.5521, 0.0443], ["Cl", "4e", 0.0397, 0.7029, 0.2041], ["Cl", "4e", 0.2967, 0.0498, 0.0296]], "relaxed_in": "r²SCAN+rVV10", "starting_structure": "a measured one from the Crystallography Open Database"}, "values": {"band_gap_eV": 4.74, "gap_type": "indirect", "valence_top_at": "zone-boundary point k = (0.5, 0, 0)", "conduction_bottom_at": "Γ", "least_direct_gap_eV": 4.91, "least_direct_gap_at": "Γ", "band_gap_with_spin_orbit_eV": 4.74}, "ground_state": {"method": "r²SCAN+rVV10", "program": "dft", "energy_above_hull_meV_per_atom": 59, "band_gap_eV": 3.98, "magnetic_order": "none"}, "notes_on_the_results": {"notes": ["Spin–orbit coupling doesn't change the gap in r²SCAN on this structure, and so is taken not to change HSE06's."]}, "run_times": {"this_property": ["HSE06 single point with band energies (38 atoms, 12 k-points, bands at 6 k-points): 27 s on 16 vCPUs (AMD EPYC).", "r²SCAN single point (38 atoms, 24 k-points): 14 s on 4 vCPUs (AMD EPYC).", "r²SCAN single point (38 atoms, 90 k-points): 11 s on 16 vCPUs (AMD EPYC).", "r²SCAN single point with band energies, 2 runs (38 atoms, 24 k-points): 8 s (bands at 20 k-points) and 19 s (bands at 74 k-points) on 16 vCPUs (AMD EPYC).", "r²SCAN+SOC single point with band energies (38 atoms, 24 k-points, with a search for the band edges over many further k-points): 22 s on 16 vCPUs (AMD EPYC).", "Together these used 24 vCPU-minutes.", "Of these, the runs added for a study of the band edges with spin–orbit coupling (methods run: r²SCAN, r²SCAN+SOC) used 17 vCPU-minutes.", "A calculation may also rest on runs that weren't added for it."]}}